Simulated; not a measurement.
{"material": "amorphous Hf₂Si₂O₅N₂", "defect": "Ge in place of Si", "method": "These results are calculated by density functional theory, in the hybrid HSE06 unless a key names another functional. The film is modelled by 6 periodic cells, with no surface, which were chosen from 12 for a low energy, a wide gap and few dangling bonds. First the learned potential PET-MAD-S 1.6 quenched them from the melt at about 70 K/ps, with springs to keep hot anions from pairing. r²SCAN then aged each by keeping whichever of over 100 local disturbances lowered it, and r²SCAN+rVV10 relaxed it to zero stress. Plain r²SCAN then relaxed its atoms once more. Each site is a random Si atom of a cell. The film only relaxes about the defect, and isn't melted or annealed with it, so an impurity that was there during growth may be bonded otherwise. Our plane-wave PAW DFT code relaxed each charge at fixed volume and spin, first in r²SCAN (500 eV) from distorted starts and from the neighbouring charges' structures, and then in HSE06 (450 eV) from the best of those, at Γ. Spin–orbit coupling and zero-point motion are left out. Charged cells have Kumagai and Oba's correction, and vertical levels that of Gake et al., both in our own code, with the film's dielectric constants from perturbation theory in r²SCAN, at Γ in one to three of its cells.", "known_error": "In our tests, mostly on vacancies, H and main-group guests in oxides and nitrides, a site's thermodynamic level in HSE06 moved by 0.05 eV in VASP at the same structures (root mean square), by 0.2 in a cell four times as large, and by 0.2 with 60% more starts, which moved a mean of six sites by 0.1. Most hardly moved, and a few by 1 eV or more. Those starts moved HSE06's vertical levels by 0.4 eV, and formation energies in both HSE06 and r²SCAN by 0.2, apart from two sites in Si₃N₄. Where we compared them, HSE06's gaps of such cells lay from about 1.5 eV under measured ones (SiO₂ and AlN) to about 1 over (Nb₂O₅), so whether a level near an edge is in a real film's gap isn't settled.", "check_against_measurements": "We found no measured level of an identified defect in an amorphous nitride. In HSE06, eleven vertical levels in amorphous oxides were 0.9 eV from measured absorption, photoemission and detrapping energies (root mean square), which misses our bar of 0.6, though an absorption also has the attraction that these leave out. The error in a change was 1.2 eV, against 2.1 for predicting none. HSE06's thermodynamic levels in two silicate glasses failed against redox potentials in melts: under 80% of pairs were in order, and changes were worse than predicting none. A melt compensates each charge and these cells don't, and the errors follow the defect's charge, by about 1 eV for each unit.", "definitions": "A level is the Fermi level at which two relaxed charges are equal in energy, whatever barrier lies between them. A vertical level keeps the atoms of its first charge, and has no attraction between electron and hole. Each method's edges are its own highest filled and lowest empty levels of the same cell with nothing added. They can be tail states, and they and the film's own traps can lie on the miscoordinated atoms that a fast quench leaves. U is the level at which a charge gains an electron less that at which it loses one. It is given only at sites where every carrier is on or beside the defect, and the spin on the Ge changes in both steps with no bond between anions made or broken, so its mean needn't be the difference of the mean levels. A carrier counts as spread if under about half of it lies in a sphere of 15 atoms' volume. So small a cell can't hold a shallow, hydrogen-like state. A state with no unpaired electron is spin-restricted. Each method has its own state of each charge, which is the lowest that it found, except that one with a spread carrier has to be 0.7 eV lower to count, and one with a carrier trapped elsewhere 0.5 eV. Charges that weren't tried can be lower, as the film itself can trap further carriers. A bond is any contact within 0.45 Å of the covalent radii's sum that no third atom bridges at over 80°. Formation energies have the Fermi level at the method's own valence edge, and exchange atoms with Ge and Si. They leave out what the glass itself gained, where undoing the defect shows a gain. If the Ge held all the change, its formal valence would be the charge plus 4. An atom's spin or share is that in its Voronoi cell.", "charges_tried": ["+1", "0", "−1", "−2"], "site": "2 of 6", "place_angstrom": [3.57, 9.97, 3.29], "bonds_of_the_Si_that_was_there_in_r2scan": "O at 1.67, N at 1.68, N at 1.70, N at 1.78 Å", "the_host_cells_atoms_by_number_of_bonds_in_r2scan": {"Hf": {"5": 5, "6": 8, "7": 7}, "N": {"3": 13, "4": 7}, "O": {"2": 19, "3": 27, "4": 4}, "Si": {"4": 20}}, "structure_before_relaxing_made_from_the_r2scan_host": {"lattice_angstrom": [[11.455, 0.449, -0.121], [0.453, 11.034, -0.232], [-0.119, -0.224, 11.105]], "positions_angstrom": {"Hf1": [3.42, 9.98, 8.93], "Hf2": [8.61, 2.33, 2.65], "Hf3": [7.91, 3.06, 6.14], "Hf4": [0.25, 1.92, 4.17], "Hf5": [-0.2, 7.0, 1.95], "Hf6": [10.84, 3.93, 0.81], "Hf7": [9.55, 0.52, 7.88], "Hf8": [0.76, 9.98, 2.59], "Hf9": [3.11, 8.39, 0.63], "Hf10": [9.37, 10.28, 3.95], "Hf11": [5.69, 11.09, 10.83], "Hf12": [2.98, 0.39, 5.94], "Hf13": [1.41, 6.32, 4.52], "Hf14": [5.5, 1.24, 3.21], "Hf15": [6.29, 0.53, 7.94], "Hf16": [3.27, 5.1, 10.76], "Hf17": [2.29, 0.94, 0.86], "Hf18": [9.76, 4.88, 4.41], "Hf19": [0.36, 7.86, 10.0], "Hf20": [6.05, 4.34, 3.21], "N21": [8.46, 10.96, 8.68], "N22": [3.08, 7.4, 5.21], "N23": [2.16, 9.98, 4.39], "N24": [2.19, 0.65, 9.81], "N25": [6.29, 5.25, 1.44], "N26": [8.78, 5.88, 8.66], "N27": [7.44, 10.06, -0.13], "N28": [10.71, 1.06, 9.57], "N29": [4.09, 0.1, 4.29], "N30": [2.78, 10.25, 1.85], "N31": [2.93, 9.82, 6.92], "N32": [2.13, 4.4, 4.07], "N33": [8.01, 3.86, 4.06], "N34": [10.63, 3.36, 5.56], "N35": [4.58, 7.02, 0.16], "N36": [9.26, 3.08, 7.87], "N37": [-0.98, 0.41, 3.71], "N38": [7.49, 3.8, 10.07], "N39": [7.73, 6.61, -0.03], "N40": [6.3, 3.1, 7.65], "O41": [0.54, 2.04, 8.01], "O42": [11.2, 4.92, 7.79], "O43": [0.82, 2.33, 11.0], "O44": [6.53, 8.11, 1.75], "O45": [3.91, 3.89, 6.26], "O46": [6.66, 2.59, 2.12], "O47": [4.42, 1.39, 6.95], "O48": [11.1, 9.52, 8.19], "O49": [9.49, 1.88, 0.83], "O50": [5.96, 2.63, 5.14], "O51": [1.79, 2.24, 2.57], "O52": [4.78, 4.09, 9.86], "O53": [4.21, 9.72, 10.9], "O54": [8.69, 5.34, 6.08], "O55": [2.98, 4.32, 1.33], "O56": [10.85, 6.48, 3.82], "O57": [11.58, 5.56, 1.39], "O58": [7.63, 0.85, 3.7], "O59": [8.05, 1.13, 6.52], "O60": [10.55, 3.53, 2.95], "O61": [0.82, 8.05, 5.99], "O62": [8.17, 8.98, 4.8], "O63": [8.71, 8.35, 9.28], "O64": [10.08, 4.25, 10.18], "O65": [1.64, 4.99, 6.46], "O66": [6.53, 10.06, 6.5], "O67": [4.14, 8.42, 3.0], "O68": [2.09, 8.86, 9.95], "O69": [10.26, 7.17, 10.86], "O70": [8.84, 4.33, 1.4], "O71": [5.84, 1.65, 9.82], "O72": [10.96, 9.1, 3.27], "O73": [1.96, 2.2, 5.59], "O74": [1.64, 7.04, 2.75], "O75": [5.02, 5.92, 3.86], "O76": [0.81, 6.73, 8.41], "O77": [0.7, 11.24, 0.86], "O78": [10.0, 7.54, 6.67], "O79": [10.16, 10.33, -0.39], "O80": [4.31, 3.11, 3.25], "O81": [2.22, 4.58, 9.08], "O82": [7.4, 7.52, 6.89], "O83": [6.23, 10.66, 1.88], "O84": [4.2, 1.37, 1.28], "O85": [5.68, 8.14, 5.05], "O86": [5.38, 10.52, 8.83], "O87": [10.32, 10.22, 5.98], "O88": [8.74, 9.53, 2.18], "O89": [1.95, 6.81, -0.15], "O90": [0.68, 8.61, 1.0], "Si91": [4.51, 7.39, 4.28], "Si92": [2.3, 8.82, 5.71], "Si93": [6.16, 6.86, 0.78], "Si94": [6.97, 8.68, 5.82], "Si95": [10.39, 0.79, 0.0], "Si96": [8.6, 9.83, 9.92], "Si97": [8.82, 6.91, 10.03], "Si98": [7.32, 9.5, 1.47], "Si99": [8.88, 4.2, 9.13], "Si100": [0.72, 1.46, 9.56], "Si101": [10.81, 3.46, 7.26], "Si102": [5.08, 2.83, 6.51], "Si103": [8.71, 6.62, 7.13], "Si104": [2.44, 3.81, 5.62], "Si105": [7.65, 4.93, 0.45], "Si106": [1.17, 5.21, 8.08], "Si107": [10.91, 8.87, 6.72], "Si108": [6.04, 3.24, 9.4], "Si109": [2.82, 3.57, 2.73], "Ge110": [3.57, 9.97, 3.29]}}, "gap_in_hse06_ev": 4.17, "gap_in_r2scan_ev": 3.25, "levels": [{"charges": "+1/0", "above_valence_edge_in_hse06_ev": 0.56, "below_conduction_edge_in_hse06_ev": 3.61, "above_valence_edge_in_r2scan_ev": 0.03, "notes_on_hse06": ["Here a carrier lies mainly on the film's atoms beyond the defect's first neighbours at charge +1, in a trap that the film has anyway or that the defect made."]}, {"charges": "0/−1", "above_valence_edge_in_hse06_ev": 3.49, "below_conduction_edge_in_hse06_ev": 0.69, "above_valence_edge_in_r2scan_ev": 3.26, "notes_on_hse06": ["Here a carrier lies mainly on the film's atoms beyond the defect's first neighbours at charge −1, in a trap that the film has anyway or that the defect made."]}, {"charges": "−1/−2", "above_valence_edge_in_hse06_ev": 3.08, "below_conduction_edge_in_hse06_ev": 1.1, "above_valence_edge_in_r2scan_ev": 1.92, "notes_on_hse06": ["Here a carrier lies mainly on the film's atoms beyond the defect's first neighbours at charge −1, in a trap that the film has anyway or that the defect made."]}, {"charges": "0/−2", "above_valence_edge_in_hse06_ev": 3.28, "below_conduction_edge_in_hse06_ev": 0.89, "above_valence_edge_in_r2scan_ev": 2.59}], "vertical_levels": [{"from_charge": "−2", "to_charge": "−1", "above_valence_edge_in_hse06_ev": 1.03, "below_conduction_edge_in_hse06_ev": 3.14}], "states_in_hse06": [{"charge": "+1", "unpaired_electrons": 1, "carriers": "some trapped elsewhere in the film", "lowest_of_the_charges_tried_at_fermi_levels": "below 0.56 eV", "formation_energy_in_r2scan_ev": 2.98, "correction_included_in_hse06_ev": 0.2, "bonds_of_the_added_Ge": "N at 1.78, N at 1.79, O at 1.81, N at 1.92 Å", "atoms_with_most_spin": [{"atom": "N35", "spin": 0.78, "from_the_added_atom_angstrom": 4.5, "bonds": "Si at 1.74, Hf at 2.23, Hf at 2.23 Å"}, {"atom": "N25", "spin": 0.12, "from_the_added_atom_angstrom": 5.7, "bonds": "Si at 1.72, Si at 1.73, Hf at 2.05 Å"}], "other_minima": [{"uncorrected_energy_over_this_in_hse06_ev": 0.94, "unpaired_electrons": 1, "carriers": "on or beside the defect"}], "unpaired_electrons_tried_in_either_method": [1], "starts": {"HSE06": 3, "r²SCAN": 10}, "largest_force_ev_per_angstrom": 0.047, "relaxed_positions_of_atoms_that_moved_over_0.15_angstrom": {"N35": [4.7, 6.92, 0.2], "O53": [4.33, 9.44, 10.8], "O67": [4.15, 8.29, 2.88], "Si93": [6.32, 6.87, 0.83]}}, {"charge": "0", "unpaired_electrons": 0, "lowest_of_the_charges_tried_at_fermi_levels": "above 0.56 eV and below 3.28 eV", "formation_energy_in_r2scan_ev": 3.01, "bonds_of_the_added_Ge": "N at 1.77, N at 1.79, O at 1.80, N at 1.92 Å", "unpaired_electrons_tried_in_either_method": [0], "starts": {"HSE06": 2, "r²SCAN": 11}, "largest_force_ev_per_angstrom": 0.019, "relaxed_positions_of_atoms_that_moved_over_0.15_angstrom": {"O67": [4.16, 8.29, 2.91]}}, {"charge": "−1", "unpaired_electrons": 1, "carriers": "some trapped elsewhere in the film", "formation_energy_in_r2scan_ev": 6.27, "correction_included_in_hse06_ev": 0.09, "bonds_of_the_added_Ge": "N at 1.78, N at 1.79, O at 1.80, N at 1.88 Å", "atoms_with_most_spin": [{"atom": "Hf4", "spin": 0.3, "from_the_added_atom_angstrom": 4.3, "bonds": "O at 2.02, N at 2.06, N at 2.10, O at 2.23, O at 2.27 Å"}, {"atom": "Hf12", "spin": 0.27, "from_the_added_atom_angstrom": 2.8, "bonds": "N at 2.02, O at 2.11, N at 2.12, O at 2.13, N at 2.29 Å"}, {"atom": "N23", "spin": 0.11, "from_the_added_atom_angstrom": 1.9, "bonds": "Si at 1.73, Ge at 1.88, Hf at 2.22, Hf at 2.29 Å"}], "other_minima": [{"uncorrected_energy_over_this_in_hse06_ev": 0.59, "unpaired_electrons": 1, "carriers": "on or beside the defect"}], "unpaired_electrons_tried_in_either_method": [1], "starts": {"HSE06": 2, "r²SCAN": 14}, "largest_force_ev_per_angstrom": 0.02, "relaxed_positions_of_atoms_that_moved_over_0.15_angstrom": {"Hf12": [2.76, 0.42, 5.83], "N23": [2.19, 9.8, 4.38], "O67": [4.2, 8.21, 2.91], "O73": [1.95, 2.36, 5.66], "O75": [5.13, 5.86, 3.97]}}, {"charge": "−2", "unpaired_electrons": 0, "carriers": "on or beside the defect", "lowest_of_the_charges_tried_at_fermi_levels": "above 3.28 eV", "formation_energy_in_r2scan_ev": 8.19, "correction_included_in_hse06_ev": 0.34, "bonds_of_the_added_Ge": "N at 1.82, N at 1.85, O at 1.88, Si at 2.54 Å", "other_minima": [{"uncorrected_energy_over_this_in_hse06_ev": 0.57, "unpaired_electrons": 0, "carriers": "some trapped elsewhere in the film"}, {"uncorrected_energy_over_this_in_hse06_ev": 0.72, "unpaired_electrons": 2, "carriers": "some trapped elsewhere in the film"}], "unpaired_electrons_tried_in_either_method": [0, 2], "starts": {"HSE06": 3, "r²SCAN": 23}, "largest_force_ev_per_angstrom": 0.028, "relaxed_positions_of_atoms_that_moved_over_0.15_angstrom": {"Hf8": [0.61, 10.15, 2.68], "Hf9": [3.03, 8.32, 0.78], "Hf12": [2.71, 0.41, 5.88], "Hf15": [6.1, 0.47, 8.02], "Hf17": [2.29, 0.77, 0.95], "Hf20": [6.13, 4.24, 3.13], "N22": [3.22, 7.14, 5.28], "N23": [1.56, 11.1, 4.39], "N30": [2.66, 10.08, 2.04], "N37": [-1.29, 0.5, 3.55], "N40": [6.32, 2.91, 7.67], "O53": [4.03, 9.87, 11.04], "O59": [8.36, 1.11, 6.28], "O61": [0.97, 8.05, 5.92], "O67": [4.21, 8.11, 2.94], "O73": [2.0, 2.38, 5.68], "O75": [5.25, 5.79, 3.98], "Si91": [4.61, 7.22, 4.3], "Si92": [2.6, 8.66, 5.73], "Ge110": [3.51, 9.73, 3.61]}}]}